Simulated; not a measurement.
{"formula": "Ca2Ru2Zn", "space_group": "Immm", "property": "optical response and colour of a metal", "method": {"name": "r²SCAN", "program": "dft", "known_error": "In our tests on 21 metals, its reflectance near 633 nm missed the measured one by 4 percentage points in the median, but by 19 to 28 in copper, TiN and AuAl₂, and in an earlier test by 38 in VN."}, "notes": ["The spectrum is that of independent particles, without local fields or spin–orbit coupling. The free electrons' damping isn't calculated, but taken as 0.1 eV. The transitions between bands are smeared by 0.1 eV, and their lifetimes, which would smooth peaks and dips, are left out.", "A reflectance is a flat surface's at normal incidence, and the colour is that of its mirror reflection in daylight. They and ε are means over polarisations. The film is free-standing and has that mean ε, and the sunlight is AM1.5G. The sphere is far smaller than the wavelength, and a value for a range is a mean over photon energy. The dip is the lowest clear local minimum from 390 to 750 nm, and its place is only rough.", "The lowest plasmon is taken as the first energy at which ε₁ rises through zero with an ε₂ under 2, or under 5 if that zero is sharp. The strongest peak of energy loss can lie far higher. Over 8 eV ε₁ often grazes zero, so the plasmon can be many eV wide, and another zero could have counted. Its energy hasn't been tested against measurement."], "values": {"unscreened_plasma_energy_of_free_electrons_eV": 5.07, "least_unscreened_plasma_energy_over_polarisations_eV": 2.4, "polarisation_of_plasmon_and_onset": "along b", "lowest_plasmon_eV": 11.15, "interband_onset_eV": null, "reflectance_percent": {"450 nm": 52, "550 nm": 51, "633 nm": 50, "650 nm": 50}, "permittivity_at_633_nm": {"ε1": 2.8, "ε2": 19}, "dip_in_reflectance": {"wavelength_nm": 670, "reflectance_percent": 49}, "interband_ε2": {"0.5 eV": 6.9, "0.75 eV": 23, "1 eV": 19, "1.25 eV": 15, "1.5 eV": 15, "2 eV": 19, "3 eV": 14, "5 eV": 4.1}, "colour_CIELAB": {"L*": 77, "a*": 1, "b*": 0, "C*": 1}, "sunlight_absorbed_by_an_opaque_piece_percent": 46, "daylight_through_a_10_nm_film_percent": 27, "width_of_hyperbolic_range_eV": 0.52, "absorption_of_a_small_sphere_in_water_um2_per_um3": {"400 to 700 nm": 13, "700 to 1350 nm": 5.0}, "mean_interband_ε2_from_800_to_2500_nm": 17}, "structure": {"cell": {"a": 4.526, "b": 4.876, "c": 9.332}, "sites": [["Ca", "4i", 0, 0, 0.3044], ["Ru", "4g", 0, 0.2585, 0], ["Zn", "2b", 0, 0.5, 0.5]], "relaxed_in": "r²SCAN", "starting_structure": "a calculated one from the Alexandria database"}, "ground_state": {"method": "r²SCAN", "program": "dft", "energy_above_hull_meV_per_atom": 9, "magnetic_order": "none"}, "notes_on_the_results": {"notes": ["The free electrons' plasma energy is 5.07 eV (3.7 along a, 7.6 along b and 2.4 along c). The plasmon is given for light polarised along b, where the crystal conducts best. With the transitions between bands, the lowest plasmon lies at 11.15 eV, where that polarisation's ε₁ rises through zero and ε₂, with the free electrons' part, is 1.0.", "Up to 8 eV, the mean ε₂ of the transitions between bands has local peaks of 29 at 0.8 eV and 19 at 2.0 eV. For light polarised along b, the ε₂ of the transitions between bands is already over 1 at 0.3 eV, the lowest energy that is looked at, so no onset is given. A clear window, in which it stays under 1 just above the plasmon, is looked for only where the plasmon lies under 5 eV.", "At 633 nm, by axis, ε is 0.05 + 18i along a, −3.2 + 27i along b and 11 + 11i along c. Depending on the polarisation, it reflects 52% along a, 60% along b and 39% along c, a contrast of 22 points by the unrounded values.", "The absorption of a small sphere of it in water has no strong, clear peak between 0.5 and 5 eV, but rises to 114 μm² per μm³ by 5 eV. The sphere's plasmon needs ε₁ near −3.5 and a small ε₂.", "From 0.72 eV to 1.24 eV the crystal is hyperbolic: ε₁ is negative for one polarisation and positive for another, and in both larger in size than ε₂. The loss matters least at 0.96 eV, where ε is −16 + 52i along a, −42 + 17i along b and 9.7 + 3.9i along c. Its lower end is set by the positive ε₁, and just beyond it ε is 43 + 43i along a. Its upper end is set by the negative ε₁, and just beyond it ε is −15 + 16i along b."]}, "run_times": {"this_property": ["r²SCAN single point with independent-particle optics (5 atoms, 600 k-points, 84 bands, k·p interpolation between the k-points): 70 s on 4 vCPUs (AMD EPYC)."]}}